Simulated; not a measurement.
{"step": "Al(CH3CH(CH2)CH3)2(N(CH3)2)* → Al(CH3CH(CH2)CH3)2* + N(CH3)2*", "abbreviations": {"CH3CH(CH2)CH3": "isobutyl, C4H9"}, "face": "Al₃Sc(111)", "about": "Part of a network of reactions for the thermal atomic layer deposition of Al3Sc on itself. The slab was cut from the crystal at rev-vdW-DF2's lattice (a = 4.094 Å), and is 7.3 Å thick, with its lowest 50% of atoms held and Al and Sc outermost. In rev-vdW-DF2 it had the lowest surface energy of 9 endings of 5 low-index faces that aren't polar, each in its smallest cell, at chemical potentials midway between those of the film's equilibria with its two neighbouring solids. In rev-vdW-DF2's tests of this slab with Cl, CO and an adatom, a finer k-mesh than the energies' moved an energy of adsorption by up to 0.03 eV (2.3%), a wider cell (where the site was the same) by 0.04 eV (2.8%), and more held layers by 0.11 eV (7.6%), where the percentages are of those energies' mean size.", "method": "Plane-wave PAW DFT in our DFT code. rev-vdW-DF2 made the structures and vibrations, from starts that learned potentials proposed, and r²SCAN+rVV10, optB88-vdW and RPBE are single points on those structures. optB88-vdW is close kin to rev-vdW-DF2, so their agreement shows little, and RPBE has no dispersion, so it binds large fragments too weakly. A star marks what is adsorbed. Each fragment is alone in its cell on a clean face, where a film that grows is crowded and rough. Energies are electronic, with no zero-point energy unless they say so. The slab is Al84Sc28, with its lowest 56 atoms held, in a cell of 2.03 nm² by 27.5 Å, with a dipole correction. Its k-mesh is 2×2 shifted for structures and 2×2 shifted for energies, which are extrapolated from a Gaussian smearing of 0.2 eV. Each energy had a search for lower electronic states. rev-vdW-DF2's also tested for a magnet, and the other methods have spin only where it found one. Wavenumbers are with the slab held still, so by the reduced mass the stretch of a bond to one of its atoms is too low, by up to about half where that atom is much the lighter. Reactants and products are each at their lowest found, and apart, from runs that aren't among those timed here. Free molecules and solids were relaxed in rev-vdW-DF2 too, in cells and meshes of their own, and each method has one cutoff for them and the slab. Atoms count as bonded within 1.22 times the sum of their covalent radii plus 0.1 Å, and hollows of different stacking aren't told apart.", "search": "The learned potential PET-MAD began 18 scans and 40 guesses with the bonds half made, and refined the lowest, which it also tried at 24 other places. Another learned potential climbed from 32 copies of the lowest tops. DFT tried 3 of the lowest paths, and a lower one may exist. Moves between sites and conformers are taken to be faster than the step. One calculator jumped between all these structures, which is the likely cause of any warning on its trajectory's energy.", "known_errors": ["Against 15 barriers of small molecules on Ru, Rh, Ir and NiAl, derived from measurements (three are those of functionals that match molecular beams, one of them RPBE), the mean absolute error was 0.41 eV (46% of the mean size) in rev-vdW-DF2, 0.50 (55%) in r²SCAN+rVV10, 0.35 (39%) in optB88-vdW and 0.16 (18%) in RPBE. On average rev-vdW-DF2 put the 7 from the gas 0.56 eV (77%) too low, the 5 splittings on the surface 0.29 eV (31%) too low and the 3 recombinations 0.28 eV (22%) too high. In rev-vdW-DF2, 29 differences between them of over 0.2 eV (0.87 on average) were 58% off, and 86% had the right sign. So rev-vdW-DF2 missed our pass mark (0.2 eV and 25%, with differences under 50% off and 85% right in sign). RPBE met it. Trends between faces are barely tested. No measured case had a halogen, a precursor or a large ligand, or was on Mo or a silicide.", "In all 26 whole reactions that were checked against tabulated enthalpies (of metal halides, carbonyls and RuO₄), all four methods put the way from the gaseous precursor to the film too far uphill, by a mean 1.6 to 1.9 eV a molecule (47% to 57% of the mean size). Their spread doesn't show this error, and how it's shared among the steps is unknown.", "A random 162 steps were searched again on PET-MAD alone, about three times as hard and from another seed. In rev-vdW-DF2 its top was over 0.1 eV lower (about 14% of a typical barrier) in 24, and that much higher in 11. Only 10 of the lower ones were converged saddles that lead to the products, and those were at most 0.5 eV lower.", "As a test of the program alone, VASP made r²SCAN+rVV10 single points on the same structures for 1099 steps of smaller fragments without spin. Its barriers differed from our DFT code's by a mean 0.004 eV (0.6% of their mean size), and by at most 0.03."], "outcome": "The top is a saddle that was converged on DFT's forces, with a negative curvature along its mode. DFT relaxations from its two sides gave the structures before and after it. Those could stop at 0.05 eV/Å, so either may be a shelf and no true minimum.", "top_above_the_reactants_eV": {"rev-vdW-DF2": 0.63, "r²SCAN+rVV10": 0.62, "optB88-vdW": 0.7, "RPBE": 0.66, "range": "0.08 eV, 12% of their mean size (0.08 eV without RPBE)"}, "top_above_the_free_molecule_eV": {"rev-vdW-DF2": -1.37, "r²SCAN+rVV10": -1.44, "optB88-vdW": -1.41, "RPBE": 0.61, "range": "2.05 eV, 170% of their mean size (0.07 eV without RPBE)", "signs": "differ, but only by RPBE's"}, "reaction_energy_eV": {"rev-vdW-DF2": 0.15, "r²SCAN+rVV10": 0.13, "optB88-vdW": 0.19, "RPBE": -0.11, "range": "0.30 eV, 207% of their mean size (0.06 eV without RPBE)", "signs": "differ, but only by RPBE's"}, "rates": {"about": "By transition-state theory, at kT/h over the highest in free energy of the top and the two sides, with no tunnelling, diffusion or count of equivalent paths. Where two fragments meet, a constant is per site, and is to be multiplied by both coverages. The adsorbate's atoms vibrate harmonically on a rigid slab, with imaginary modes and those under 50 cm⁻¹ raised to that, which understates the entropy of what is loosely bound.", "°C": [200, 300, 400], "forward": {"rev-vdW-DF2_zero_point_change_to_the_top_eV": -0.04, "rev-vdW-DF2_prefactor_over_the_top_at_300_°C_per_s": "7.7e+12", "log10_rate_constant_per_s": {"rev-vdW-DF2": [6.5, 7.7, 8.5], "r²SCAN+rVV10": [6.7, 7.8, 8.6], "optB88-vdW": [5.8, 7.1, 8.0], "RPBE": [6.3, 7.5, 8.3], "range": [0.9, 0.7, 0.6], "range_without_RPBE": [0.9, 0.7, 0.6]}}, "backward": {"rev-vdW-DF2_zero_point_change_to_the_top_eV": -0.02, "rev-vdW-DF2_prefactor_over_the_top_at_300_°C_per_s": "7.3e+11", "log10_rate_constant_per_s": {"rev-vdW-DF2": [6.9, 7.8, 8.4], "r²SCAN+rVV10": [6.8, 7.7, 8.3], "optB88-vdW": [6.6, 7.5, 8.1], "RPBE": [3.9, 5.3, 6.2], "range": [3.0, 2.5, 2.2], "range_without_RPBE": [0.3, 0.3, 0.3]}}, "from_the_gas": {"about": "Of an ideal gas that is trapped at every collision, and then either leaves or takes this step, on 15 sites a nm².", "collisions_per_site_and_s_at_10_Pa": [5900.0, 5400.0, 5000.0], "log10_chance_per_collision": {"rev-vdW-DF2": [0.0, 0.0, 0.0], "r²SCAN+rVV10": [0.0, 0.0, 0.0], "optB88-vdW": [0.0, 0.0, 0.0], "RPBE": [-13.4, -12.3, -11.4], "range": [13.4, 12.3, 11.4], "range_without_RPBE": [0.0, 0.0, 0.0]}}}, "in_rev-vdW-DF2": {"apart": {"Al(CH3CH(CH2)CH3)2(N(CH3)2)*": "Al to 2 Al and 1 Sc; N to 1 Sc", "Al(CH3CH(CH2)CH3)2*": "Al to 2 Al and 1 Sc; C to 1 Sc; H to 1 Sc", "N(CH3)2*": "N to 1 Al and 1 Sc"}, "along_the_path": {"before": {"eV_against_the_top_on_the_structures_mesh": -0.51, "parting_Al1–N32_Å": 2.01, "bonded": "Al to 2 Al and 1 Sc; N to 1 Al"}, "top": {"eV_against_the_top_on_the_structures_mesh": 0.0, "parting_Al1–N32_Å": 2.9, "bonded": "Al to 2 Al and 1 Sc; C to 1 Sc (×2); H to 1 Sc; N to 1 Al and 1 Sc"}, "after": {"eV_against_the_top_on_the_structures_mesh": -0.26, "parting_Al1–N32_Å": 4.7, "bonded": "Al to 2 Al and 1 Sc; C to 1 Sc (×2); H to 1 Sc (×2); N to 1 Al and 1 Sc"}}, "at_the_top": {"bonds_to_the_slab_Å": {"Al1–Al(s)": [2.63, 2.85], "Al1–Sc(s)": [2.93], "C15–Sc(s)": [2.81], "H16–Sc(s)": [2.29], "N32–Al(s)": [1.97], "N32–Sc(s)": [2.74], "C33–Sc(s)": [2.59]}, "own_bonds_Å": {"Al1–C2": 2.0, "C2–C5": 1.54, "C5–C7": 1.53, "C5–C11": 1.53, "Al1–C15": 2.03, "C15–C18": 1.54, "C18–C20": 1.53, "C18–C24": 1.53, "C28–N32": 1.47, "N32–C33": 1.45}, "bader_charge_e": "not given, as its basins were doubtful", "work_function_eV": {"clean": 4.43, "with_it": 3.94}, "d_band_centre_of_the_bonded_atoms_when_clean_eV": 1.96, "largest_move_of_a_slab_atom_Å": 0.25, "wavenumbers_cm-1": "102i 46 48 56 64 68 86 95 109 118 135 148 180 184 194 204 209 234 246 248 264 269 282 293 316 322 346 378 390 409 417 474 574 580 618 648 800 807 875 897 898 920 935 940 942 982 994 1020 1047 1058 1062 1101 1103 1141 1143 1148 1171 1177 1185 1190 1287 1292 1296 1309 1315 1345 1356 1360 1365 1375 1385 1394 1410 1421 1423 1428 1430 1436 1437 1442 1447 1452 1454 1466 2677 2725 2793 2803 2855 2860 2861 2876 2878 2898 2914 2916 2920 2922 2924 2937 2962 2969 2977 2984 2988 2989 2992 2999", "structure_Å": "Al1 0.00 0.00 2.17; C2 -1.11 -0.73 3.66; H3 -0.39 -1.31 4.27; H4 -1.41 0.11 4.31; C5 -2.35 -1.60 3.37; H6 -2.10 -2.30 2.54; C7 -3.52 -0.75 2.87; H8 -4.36 -1.38 2.54; H9 -3.20 -0.07 2.06; H10 -3.91 -0.09 3.66; C11 -2.78 -2.43 4.58; H12 -1.96 -3.10 4.91; H13 -3.04 -1.78 5.42; H14 -3.65 -3.06 4.34; C15 1.64 1.04 2.74; H16 2.50 1.13 2.02; H17 2.07 0.33 3.48; C18 1.48 2.42 3.41; H19 1.15 3.14 2.64; C20 0.42 2.42 4.51; H21 -0.59 2.23 4.10; H22 0.38 3.39 5.02; H23 0.63 1.65 5.27; C24 2.83 2.91 3.96; H25 3.58 2.95 3.16; H26 3.20 2.23 4.74; H27 2.74 3.91 4.40; C28 2.31 -2.52 2.68; H29 2.92 -3.44 2.69; H30 2.94 -1.70 2.32; H31 2.02 -2.30 3.73; N32 1.10 -2.66 1.86; C33 0.31 -3.74 2.43; H34 -0.68 -3.83 1.92; H35 0.84 -4.73 2.38; H36 0.08 -3.59 3.50; Sc(s) 1.54 1.09 -0.07; Al(s) 0.98 -1.74 0.13; Al(s) -1.21 0.16 -0.15; Sc(s) 0.48 -4.54 -0.03"}}, "notes": ["Whatever has over nine atoms other than H is in a wider cell than the rest. Each energy is taken against its own cell's clean slab.", "No barrier was sought between the gas and its adsorbed state."], "run_times": ["a search for a fragment's poses with the learned potential PET-MAD (148 atoms): 1,205 s on 16 vCPUs (AMD EPYC).", "a search for a step's saddles with the learned potential PET-MAD (148 atoms): 1,939 s on 16 vCPUs (Intel Xeon).", "rev-vdW-DF2 search for a saddle and its ends in our DFT code, with the learned potential PET-MAD choosing the steps, 2 runs (148 atoms): 1,111 to 2,156 s each on 16 vCPUs (AMD EPYC, Intel Xeon).", "rev-vdW-DF2 relaxation of a slab in our DFT code (112 atoms): 53 s on 16 vCPUs (AMD EPYC).", "rev-vdW-DF2 single point on a slab in our DFT code, with a search for lower electronic states, 3 runs (112 to 148 atoms): 47 to 883 s each on 16 vCPUs (AMD EPYC, Intel Xeon).", "r²SCAN+rVV10 single point on a slab in our DFT code, with a search for lower electronic states, 2 runs (112 to 148 atoms): 153 to 371 s each on 16 vCPUs (AMD EPYC, Intel Xeon).", "optB88-vdW single point on a slab in our DFT code, with a search for lower electronic states, 2 runs (112 to 148 atoms): 37 to 42 s each on 16 vCPUs (AMD EPYC).", "RPBE single point on a slab in our DFT code, with a search for lower electronic states, 2 runs (112 to 148 atoms): 36 to 37 s each on 16 vCPUs (AMD EPYC).", "searches for saddles and their ends with a learned potential, and not DFT (148 atoms): 25 s on one shared H100.", "rev-vdW-DF2 force constants of an adsorbate by finite differences in our DFT code, 6 runs (148 atoms): 889 to 2,301 s each on 16 vCPUs (AMD EPYC, Intel Xeon)."]}